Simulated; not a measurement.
{"formula": "La4RhGe3", "space_group": "Pmm2", "property": "magnetic moments under pressure", "method": {"name": "r²SCAN, from cells of slightly less and more volume with the shape and atoms relaxed, at 0 K", "program": "dft", "known_error": "In our tests of r²SCAN on three strongly magnetic metals, the net moment's fall with pressure was within 12% of the measured one in two of them, but three times too small in YFe₂, and in 29 crystals whose d ln m/d ln V was 1 or more, another meta-GGA found no magnetic order in half, and typically differed by a factor of two in the rest."}, "caution": "Some of these results are doubtful; see the notes after them.", "values": {"log_moment_slope_with_log_volume": null, "hydrostatic_bulk_modulus_GPa": null}, "structure": {"cell": {"a": 4.257, "b": 4.509, "c": 10.914}, "sites": [["La", "1a", 0, 0, 0], ["La", "1b", 0, 0.5, 0.467], ["La", "1c", 0.5, 0, 0.6984], ["La", "1d", 0.5, 0.5, 0.2016], ["Rh", "1a", 0, 0, 0.2546], ["Ge", "1b", 0, 0.5, 0.7636], ["Ge", "1c", 0.5, 0, 0.4002], ["Ge", "1d", 0.5, 0.5, 0.9173]], "relaxed_in": "r²SCAN", "starting_structure": "a calculated one from the Alexandria database"}, "ground_state": {"method": "r²SCAN", "program": "dft", "energy_above_hull_meV_per_atom": 101, "magnetic_order": "ferromagnetic", "kind_of_order_is_decided_in_this_method": false}, "notes_on_the_results": {"notes": ["Under pressure the cell's shape doesn't follow smoothly, so the numbers that follow may be far off, and don't count as results. With 2% less and more volume (steps of 0.02 in ln V), and the shape and atoms relaxed, in the same magnetic order, the pressure changes by +1.40 and −1.29 GPa, which is a bulk modulus of 67.2 GPa. Each 1% of volume changes a by 0.39%, b by 0.30% and c by 0.31%. The integral of the spin density's size, which is 0.12 μB per atom, changes by −0.09% when squeezed and by +0.37% when stretched, so d ln m/d ln V is 0.12. The net moment changes by +0.011 and −0.012 μB per formula unit.", "Its elastic constants didn't settle whether the structure is mechanically stable, and these results are for it with its symmetry kept.", "The remaining notes are on the crystal's structure and ground state.", "The magnetic order is undecided, since a rougher run with opposed spins, which are slight within the atomic spheres, ended near or below parallel spins and wasn't followed up. DFT often gives a metal weak moments that the real one lacks, so this one's may not be real."]}, "run_times": {"this_property": ["r²SCAN relaxation in a fixed cell, 8 runs (8 atoms, 432 k-points, spin-polarised): from 52 s (4 steps) to 3.0 min (5 steps) on 16 vCPUs, summing to 14 min."]}}